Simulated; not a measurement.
{"formula": "BaAu2Sb2", "space_group": "P2_1/m", "property": "surface energy and work function", "of": {"face": "(0 0 1)", "termination": "half a plane of Sb, with Au at 1.43 Å beneath it as cut"}, "method": {"name": "r²SCAN+rVV10 on a slab", "program": "dft", "known_error": "In our r²SCAN tests, work functions were 0.2 eV too low on average and up to 0.7 (37 faces of 16 crystals), and five elements' mean surface energies within 21% of measurement; compounds' are untested."}, "notes": ["The surface stress is rough: in our test on one face of a metal, it went from 0.8 to 1.9 N/m with the mesh and the thickness.", "The cut leaves half of one plane on each side, and a face that ends in a whole plane can have very different values.", "The cut breaks 16.7 Au–Sb (2.82 to 2.87 Å) and 16.7 Ba–Sb (3.70 to 3.75 Å) bonds per nm², for the two new faces together.", "The slab is bare and stoichiometric. A learned potential (PET-OMat) chose its cut and starting positions, from which r²SCAN+rVV10 relaxed it. A reconstruction may have been missed, and no other thickness was tried.", "The values leave out spin–orbit coupling."], "caution": "Some of these results are doubtful; see the notes after them.", "structure": {"cell": {"a": 4.938, "b": 4.844, "c": 10.983, "beta": 90.99}, "sites": [["Ba", "2e", 0.2392, 0.25, 0.2442], ["Au", "2e", 0.2488, 0.25, 0.6301], ["Au", "2e", 0.8093, 0.25, 0.0019], ["Sb", "2e", 0.3029, 0.25, 0.8764], ["Sb", "2e", 0.7478, 0.25, 0.5007]], "relaxed_in": "r²SCAN+rVV10", "starting_structure": "a calculated one from the Materials Project", "slab": {"atoms": 20, "thickness_A": 11.0, "surface_cell": {"a": 4.84, "b": 9.88, "gamma": 90.0}}}, "values": {"surface_energy_J_per_m2": 0.86, "work_function_eV": 4.22, "tensile_surface_stress_averaged_over_directions_N_per_m": 0.8, "outer_atoms_move_out_from_slab_middle_A": {"Sb": {"least": 0.05, "greatest": 0.46}}}, "ground_state": {"method": "r²SCAN+rVV10", "program": "dft", "energy_above_hull_meV_per_atom": 0, "magnetic_order": "none"}, "notes_on_the_results": {"notes": ["Relaxing moves Au atoms by up to 1.0 Å, so the values are of a face that has rearranged, and may no longer end as it was cut.", "Another cut of this face gives 0.87 J/m², as the mean of its two sides."]}, "run_times": {"this_property": ["The learned potential PET-OMat, first guess at the structure, which DFT may not use (10 atoms): 17 s on 4 vCPUs (AMD EPYC).", "The learned potential PET-OMat, screening and relaxations of candidate slabs, 3 runs (at most 112 atoms): from 35 s (1 face) to 6.6 min (15 faces) on 16 vCPUs, summing to 8.0 min.", "r²SCAN+rVV10 relaxation in a fixed cell, 5 runs (cell with vacuum): from 29 s (10 atoms, 64 k-points, 5 steps) to 2.1 min (40 atoms, 18 k-points, 7 steps) on 16 vCPUs (AMD EPYC), summing to 6.1 min.", "r²SCAN+rVV10 single point, 9 runs: from 25 s (10 atoms, 132 k-points, cell with vacuum) to 91 s (40 atoms, 40 k-points, cell with vacuum) on 16 vCPUs (AMD EPYC), summing to 7.2 min.", "Together these used 5.7 vCPU-hours.", "These runs were for 5 cuts of its faces together."]}}